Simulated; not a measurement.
{"formula": "NbRu", "space_group": "P4/mmm", "property": "electric field gradients and quadrupole couplings", "method": {"name": "r²SCAN", "program": "dft", "known_error": "In our tests on 74 crystals, none a known magnet or with a U, 83 quadrupole couplings lay typically 10% from the measured ones, but small ones can be far off, and in four salts with nearly degenerate d orbitals Fe's Mössbauer splittings were mostly 1.6 to 3 times too large."}, "notes": ["The gradients are for atoms at rest. Vzz is the tensor's principal value of largest size. A coupling is the size of eQVzz/h, for the isotope's tabulated quadrupole moment Q (Stone, IAEA, INDC(NDS)-0833, 2021).", "The gradients are those of the magnetic state, whose order, uneven filling of the orbitals or slight distortion can give a site a gradient or an asymmetry that the structure's symmetry forbids. Where it makes a site's atoms differ, the largest is given. An NQR line leaves out the hyperfine field of that order, which would split it."], "caution": "Some of these results are doubtful; see the notes after them.", "values": {"sites": {"Nb": {"Vzz_1e21_V_per_m2": -0.32, "asymmetry": 0.0, "Vzz_axis": "along c (towards a neighbouring Nb)", "isotope": "93Nb", "quadrupole_coupling_size_MHz": 2.44, "highest_NQR_line_MHz": 0.407}, "Ru": {"Vzz_1e21_V_per_m2": -3.87, "asymmetry": 0.0, "isotope": "101Ru", "quadrupole_coupling_size_MHz": 43.0, "highest_NQR_line_MHz": 12.9}}}, "structure": {"cell": {"a": 3.22, "c": 3.05}, "sites": [["Nb", "1a", 0, 0, 0], ["Ru", "1d", 0.5, 0.5, 0.5]], "relaxed_in": "r²SCAN", "starting_structure": "a calculated one from the Materials Project"}, "ground_state": {"method": "r²SCAN", "program": "dft", "energy_above_hull_meV_per_atom": 94, "magnetic_order": "ferromagnetic"}, "notes_on_the_results": {"notes": ["At Nb, a coarser mesh of k-points changes the gradient by 8%.", "By Löwdin's projections, Nb's d orbitals hold 4.14 electrons, and dxy + dx²−y² − (dxz + dyz)/2 − dz² is −0.04, with z along the axis of Vzz. These counts move charge from anions to cations, so they compare only between sites with like neighbours, and to about 0.03 electron. A positive imbalance makes Vzz more positive, but uneven p orbitals, which aren't counted, often outweigh it.", "At Ru, a coarser mesh of k-points may change the gradient by up to a quarter, or by 0.04 × 10²¹ V/m² where it is small.", "The remaining notes are on the crystal's structure and ground state.", "The crystal's relaxation began in space group Pm-3m with 2 atoms in the primitive cell, and didn't keep that symmetry.", "The crystal lies 94 meV per atom above another structure of this formula, one built by analogy with a form of Nb₅VRu₆, in space group Immm.", "DFT often gives a metal weak moments that the real one lacks, so this one's may not be real.", "The ground state leaves out spin–orbit coupling, which is strong on Ru, and can change or remove the moments, and with them the order and any gap."]}, "run_times": {"this_property": ["r²SCAN single point with electric field gradients, 2 runs (8 atoms, spin-polarised): 21 s (1,452 k-points) and 27 s (3,240 k-points) on 16 vCPUs (AMD EPYC).", "r²SCAN single point (8 atoms, 1,728 k-points, spin-polarised): 31 s on 16 vCPUs (AMD EPYC).", "Together these used 21 vCPU-minutes."]}}